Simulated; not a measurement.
{"reaction": "AlMe3(SMe2) → AlMe3 + Me2S", "what": "Loss of SMe2 from (dimethyl sulfide)trimethylaluminium as a neutral molecule, in the gas", "ligands": {"Me": "methyl", "SMe2": "dimethyl sulfide"}, "about": "Each species is calculated as one uncharged molecule in vacuum, in its lowest form found, whatever its form in a real solid, liquid or vapour. Molecules are chosen to fill series, and some have never been made.", "series": ["Loss of SMe2 from MMe3(SMe2) as a neutral molecule, in the gas", "Loss of L from AlMe3L as a neutral molecule, in the gas", "Loss of SMe2 from Al(SMe2)Z3 as a neutral molecule, in the gas"], "method": {"program": "The DFT code, in Gaussian basis sets, with all electrons and scalar relativity (X2C).", "structures": "Shapes, conformers and spins were searched with the learned potential OrbMol-v2. The lowest few of each spin were then relaxed in PBE0-D3(BJ), which also gave the harmonic vibrations. That used x2c-TZVPPall on C and H, and the energies' basis on other atoms.", "energies": "Single points on those structures, each with a search for lower electronic states, in x2c-TZVPPall (quadruple zeta from K on) with added diffuse functions, and with no counterpoise correction. Open shells are unrestricted, and so is a singlet where that lowers it. Each species has the spin that is lowest in ωB97M-V, which is the main method. ωB97M(2) is a double hybrid.", "CCSD(T)": "On restricted Hartree–Fock orbitals, in x2c-TZVPPall, plus MP2's change on going to x2c-QZVPPall with added diffuse functions. Hf to Hg instead have cc-pwCVTZ-PP and cc-pwCVQZ-PP, with core potentials. The valence is correlated, with any shells just under it, and the rest is frozen. It isn't extrapolated to a complete basis.", "thermal_terms": "An ideal gas at 1 bar, of rigid rotors with PBE0-D3(BJ)'s unscaled harmonic vibrations. The entropy of modes under about 100 cm⁻¹ is damped by Grimme's formula. Only one conformer counts, so entropies and free energies of floppy molecules are rough. All the methods share these terms, and the spin–orbit shift.", "charges_and_bond_orders": "Intrinsic charges and spin populations come from the DFT code's own form of intrinsic atomic orbitals, and bond orders are Wiberg–Mayer indices in similar orbitals.", "spin_orbit_coupling": "Only degenerate radicals' first-order lowering is counted, from their PBE0 orbitals, or for a free atom from the DFT code's built-in PBE atom."}, "check_against_measurements": "On 25 measured binding enthalpies of neutral ligands (mostly CO on transition metals, and amines and ethers on group 13), ωB97M-V is off by a mean of 13 kJ/mol (12%), and misses the marks that were set beforehand. Its changes between like molecules are 52% off, and 23 of the 27 clear ones have the right sign. The other methods' mean errors are PBE0-D3(BJ) 14% (a miss), r²SCAN-D4 17% (a miss), ωB97M(2) 27% (a miss), CCSD(T) 9.9% on 18. CCSD(T)'s leaves out 2 cases with a free Cu atom or opposed spins, withheld by a rule made after this check showed that such values can be far off.", "check_of_the_search": "Of 139 random reactions that were searched again, with 2.5 times the effort and other random starts, 0 of 263 species and 2 of 32 saddles came out over 4 kJ/mol lower. The largest fall in a barrier was 41 kJ/mol (13%). The reaction enthalpies moved by a mean of 0.1 kJ/mol (0.04%). That leaves out 1 whose repeat hadn't ended.", "products_less_reactants": {"enthalpy_at_298_K_kJ_per_mol": {"ωB97M-V": 70.3, "PBE0-D3(BJ)": 76.2, "r²SCAN-D4": 75.5, "ωB97M(2)": 70.0, "CCSD(T)": 71.6}, "agreement": "The 5 values agree on its sign. They span 6 kJ/mol, or 9% of ωB97M-V's.", "its_parts_kJ_per_mol": {"ωB97M-V electronic energy": 76.5, "spin–orbit shift": 0.0, "PBE0-D3(BJ) zero-point energy": -6.8, "heating to 298 K": 0.6}, "PBE0-D3(BJ)_entropy_at_298_K_J_per_mol_K": 155, "ωB97M-V_Gibbs_energy_at_1_bar_kJ_per_mol": {"298 K": 24, "500 K": -7, "700 K": -37}, "D3(BJ)_dispersion's_part_of_PBE0's_value_kJ_per_mol": 19.2}, "the_broken_bond_in_PBE0-D3(BJ)": {"ligand": "SMe2", "distances_Å": {"Al–S": 2.493}, "bond_order": 0.45, "relaxed_force_constant_N_per_m": 58, "ligand's_intrinsic_charge_e": 0.29, "ligand's_Bader_charge_e": 0.02, "electronic_energy_to_part_the_unrelaxed_fragments_kJ_per_mol": 98, "their_relaxation_afterwards_kJ_per_mol": {"the rest": -15, "the ligand": -1}}, "ceilings_on_the_rate": {"method": "A rough ceiling, as no path was searched: the equilibrium constant, times the rate at which the two products would rejoin if every collision of hard spheres 5 Å across did so, and at most kT/h. A barrier to rejoining, a change of spin or the need to line up makes the real rate lower, perhaps by powers of ten. It's the forward rate alone, in the high-pressure limit, so a small molecule at a reactor's pressure can be far slower, and a surface far faster. The rates aren't checked against measurements, and an error of 10 kJ/mol changes one 8-fold at 300 °C. The methods share their entropies, whose error can be tenfold too, and isn't in the spread.", "200 °C": {"log10_of_the_rate_per_s": {"ωB97M-V": 10.1, "PBE0-D3(BJ)": 9.5, "r²SCAN-D4": 9.6, "ωB97M(2)": 10.2, "CCSD(T)": 10.0}, "spread_across_methods_in_powers_of_ten": 0.7, "in_ωB97M-V": {"set_by": "the products' parting", "ΔH_kJ_per_mol": 68, "log10_of_the_prefactor_of_exp(−ΔH/RT)_per_s": 17.6}}, "300 °C": {"log10_of_the_rate_per_s": {"ωB97M-V": 11.4, "PBE0-D3(BJ)": 10.9, "r²SCAN-D4": 10.9, "ωB97M(2)": 11.4, "CCSD(T)": 11.3}, "spread_across_methods_in_powers_of_ten": 0.6, "in_ωB97M-V": {"set_by": "the products' parting", "ΔH_kJ_per_mol": 66, "log10_of_the_prefactor_of_exp(−ΔH/RT)_per_s": 17.4}}, "400 °C": {"log10_of_the_rate_per_s": {"ωB97M-V": 12.3, "PBE0-D3(BJ)": 11.8, "r²SCAN-D4": 11.9, "ωB97M(2)": 12.3, "CCSD(T)": 12.2}, "spread_across_methods_in_powers_of_ten": 0.5, "in_ωB97M-V": {"set_by": "the products' parting", "ΔH_kJ_per_mol": 65, "log10_of_the_prefactor_of_exp(−ΔH/RT)_per_s": 17.3}}}, "species": [{"species": "AlMe3(SMe2)", "name": "(dimethyl sulfide)trimethylaluminium", "formula": "C5H15AlS", "spin": "singlet", "starts_relaxed": {"by the learned potential": 40, "by DFT, until clearly higher": 1}, "in_PBE0-D3(BJ)": {"bonds_to_the_centre": [{"ligand": "Me", "count": 3, "distances_Å": {"Al–C": 1.974}, "bond_order": 0.8, "relaxed_force_constant_N_per_m": 212, "ligand's_intrinsic_charge_e": -0.42}, {"ligand": "SMe2", "count": 1, "distances_Å": {"Al–S": 2.493}, "bond_order": 0.45, "relaxed_force_constant_N_per_m": 58, "ligand's_intrinsic_charge_e": 0.29}], "angles_degrees": {"C–Al–C": [117, 119], "C–Al–S": [98, 99, 101]}, "centre's_charge_e": {"intrinsic": 0.97, "Bader": 2.32}, "dipole_moment_D": 4.25, "highest_filled_level_eV": -6.9, "orbital_gap_eV": 6.48, "zero_point_energy_kJ_per_mol": 482.8, "entropy_at_298_K_J_per_mol_K": 484, "strongest_harmonic_infrared_bands_[cm⁻¹,km/mol]": [[702, 179], [733, 209], [1211, 102], [3092, 67], [3101, 72]], "atoms_Å": "Al 0.000 0.000 0.000; C -1.699 -1.000 0.096; H -2.208 -0.979 -0.874; H -2.404 -0.580 0.821; H -1.553 -2.053 0.352; C -0.128 1.974 -0.131; H -0.976 2.393 0.418; H 0.773 2.505 0.195; H -0.276 2.253 -1.181; C 1.553 -0.859 -0.872; H 2.475 -0.275 -0.779; H 1.366 -0.970 -1.946; H 1.757 -1.863 -0.488; C -0.286 0.923 3.228; S 0.734 -0.278 2.366; C 2.317 0.569 2.364; H -1.307 0.545 3.203; H -0.245 1.885 2.720; H 0.042 1.014 4.262; H 2.232 1.534 1.866; H 2.671 0.693 3.386; H 3.010 -0.063 1.812"}}, {"species": "AlMe3", "name": "trimethylaluminium (TMA)", "formula": "C3H9Al", "spin": "singlet", "starts_relaxed": {"by the learned potential": 16, "by DFT, until clearly higher": 1}, "in_PBE0-D3(BJ)": {"bonds_to_the_centre": [{"ligand": "Me", "count": 3, "distances_Å": {"Al–C": 1.957}, "bond_order": 0.82, "relaxed_force_constant_N_per_m": 226, "ligand's_intrinsic_charge_e": -0.39}], "angles_degrees": {"C–Al–C": [119, 120, 121]}, "centre's_charge_e": {"intrinsic": 1.19, "Bader": 2.3}, "dipole_moment_D": 0.01, "highest_filled_level_eV": -7.54, "orbital_gap_eV": 7.11, "zero_point_energy_kJ_per_mol": 277.2, "entropy_at_298_K_J_per_mol_K": 356, "strongest_harmonic_infrared_bands_[cm⁻¹,km/mol]": [[710, 88], [755, 318], [1215, 91], [3097, 34], [3124, 45]], "atoms_Å": "Al 0.000 0.000 0.000; C -1.890 -0.506 -0.038; H -2.042 -1.444 0.507; H -2.235 -0.693 -1.060; H -2.550 0.240 0.410; C 0.627 1.535 1.042; H -0.177 2.063 1.559; H 1.144 2.259 0.404; H 1.358 1.224 1.796; C 1.309 -1.064 -0.994; H 1.976 -1.596 -0.306; H 0.851 -1.812 -1.645; H 1.955 -0.432 -1.612"}}, {"species": "Me2S", "name": "dimethyl sulfide", "formula": "C2H6S", "smiles": "CSC", "spin": "singlet"}], "run_times": ["search over shapes, conformers and spins, with the learned potential OrbMol-v2, 3 runs (9 to 22 atoms): 14 to 148 s each on 4 vCPUs (AMD EPYC).", "PBE0-D3(BJ) relaxations and vibrations, in the DFT code (22 atoms): 102 s on 8 vCPUs (AMD EPYC).", "single points in four functionals, with PBE0's charges and bond orders, in the DFT code (22 atoms): 113 s on 8 vCPUs (AMD EPYC).", "PBE0-D3(BJ) relaxations and vibrations, in the DFT code, 2 runs (9 to 13 atoms): 12 to 23 s each on 4 vCPUs (AMD EPYC).", "single points in four functionals, with PBE0's charges and bond orders, in the DFT code, 2 runs (9 to 13 atoms): 29 to 45 s each on 4 vCPUs (AMD EPYC).", "CCSD(T) in a triple-zeta basis, and MP2 in a quadruple-zeta one, in the DFT code, 2 runs (13 to 22 atoms): 12 to 310 s each on 16 vCPUs (AMD EPYC).", "CCSD(T) in a triple-zeta basis, and MP2 in a quadruple-zeta one, in the DFT code (9 atoms): 10 s on 8 vCPUs (AMD EPYC).", "PBE0-D3(BJ) single points of the two unrelaxed fragments, in the DFT code (13 atoms): 7 s on 4 vCPUs (AMD EPYC)."]}